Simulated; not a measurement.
{"formula": "TcCl2F5", "space_group": "P-1", "property": "electric field gradients and quadrupole couplings", "method": {"name": "r²SCAN+rVV10", "program": "dft", "known_error": "In our tests on 74 crystals, none a known magnet or with a U, 83 quadrupole couplings lay typically 10% from the measured ones, but small ones can be far off, and in four salts with nearly degenerate d orbitals Fe's Mössbauer splittings were mostly 1.6 to 3 times too large."}, "notes": ["The gradients are for atoms at rest. Vzz is the tensor's principal value of largest size. A coupling is the size of eQVzz/h, for the isotope's tabulated quadrupole moment Q (Stone, IAEA, INDC(NDS)-0833, 2021). A site's number counts its element's sites in the structure's order.", "The gradients are those of the magnetic state, whose order, uneven filling of the orbitals or slight distortion can give a site a gradient or an asymmetry that the structure's symmetry forbids. Where it makes a site's atoms differ, the largest is given. An NQR line leaves out the hyperfine field of that order, which would split it.", "The remaining notes are on the crystal's structure and ground state.", "Without a U, the gap in r²SCAN+rVV10 of a compound with moments on an open d shell can be several times too narrow.", "r²SCAN+rVV10 can choose the wrong magnetic order, or give one to a crystal that really has none."], "caution": "Some of these results are doubtful; see the notes after them.", "structure": {"cell": {"a": 3.952, "b": 6.223, "c": 6.892, "alpha": 81.24, "beta": 71.49, "gamma": 69.01}, "sites": [["Tc", "1a", 0, 0, 0], ["Cl", "2i", 0.3382, 0.4644, 0.6347], ["F", "1d", 0.5, 0, 0], ["F", "2i", 0.1482, 0.6833, 0.0351], ["F", "2i", 0.1679, 0.9742, 0.7209]], "relaxed_in": "r²SCAN+rVV10", "starting_structure": "a calculated one from the Alexandria database"}, "values": {"sites": {"Tc": {"Vzz_1e21_V_per_m2": 7.29, "asymmetry": 0.43, "isotope": "99Tc", "quadrupole_coupling_size_MHz": 22.7, "highest_NQR_line_MHz": 3.73}, "Cl": {"Vzz_1e21_V_per_m2": 54.3, "asymmetry": 0.06, "Vzz_axis": "towards a neighbouring Cl", "isotope": "35Cl", "quadrupole_coupling_size_MHz": 107, "highest_NQR_line_MHz": 53.7}, "F1": {"Vzz_1e21_V_per_m2": 19.0, "asymmetry": 0.03}, "F2": {"Vzz_1e21_V_per_m2": 8.07, "asymmetry": 0.68}, "F3": {"Vzz_1e21_V_per_m2": 7.71, "asymmetry": 0.84}}}, "ground_state": {"method": "r²SCAN+rVV10", "program": "dft", "energy_above_hull_meV_per_atom": 31, "magnetic_order": "antiferromagnetic"}, "notes_on_the_results": {"notes": ["By Löwdin's projections, Cl's p orbital along the axis of Vzz holds 1.06 electrons, and the two across it 1.96 each on average. These counts move charge from anions to cations, so they compare only between sites with like neighbours, and to about 0.03 electron. In our tests such counts followed large changes of a gradient, but not always those of about 10%.", "Where the asymmetry is near 1, Vzz's sign and axis say little.", "The remaining notes are on the crystal's structure and ground state.", "Started from a learned potential's guess instead, DFT relaxes the crystal into another form, with space group P-1 and 18.49 Å³ per atom, which is 5 meV per atom lower."]}, "run_times": {"this_property": ["r²SCAN+rVV10 single point with electric field gradients (16 atoms, 150 k-points, spin-polarised): 12 s on 16 vCPUs (AMD EPYC).", "r²SCAN+rVV10 single point (16 atoms, 150 k-points, spin-polarised): 29 s on 16 vCPUs (Intel Xeon).", "Together these used 11 vCPU-minutes."]}}